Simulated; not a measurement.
{"material": "amorphous SiO₂/largely crystalline HfO₂ with an oxide layer of 50% Ca and 50% Ga", "family": "dipole layers between amorphous silica and largely crystalline hafnia", "design": {"dopant": "Ca", "codopant": "Ga", "share": 50}, "added_cations_1e14_per_cm2": {"Ca": 3.63, "Ga": 3.63}, "method": "Learned potentials made this structure. NEP89 quenched the two films, and PET-MAD relaxed them, and then, with every mass set to 25 u, melted the middle of the stack at 5000 K, held it at 3200 K for 4.5 ps, cooled it to 1400 K in 9 ps and then to 100 K, and relaxed it. r²SCAN at 500 eV (PAW, Γ point, dipole correction) then relaxed it for up to 12 steps, towards 0.12 eV/Å. Atoms tagged 0 stayed where the potentials put them, and those tagged 2 moved as one body. The undoped stacks' and crystalline oxides' values were calculated beforehand in the DFT code, with the same PAW files. A threshold shift is the vacuum step of a blank, which is the same stack with a layer of HfO₂, less this stack's.", "check_against_measurements": "This method missed its check: for six elements, differences between mean shifts were 0.32 V off, where 0.25 was allowed and predicting no change gives 0.44. That supports a large change's direction, and not its size. The other quantities are unchecked. No measured shift was compared for Ca. No measured shift was compared for Ga.", "limits": "There is no silicon channel, gate metal or fixed charge, and the layer was put at the interface by hand. The potentials have no explicit long-range electrostatics. PET-MAD's energies favour large dipoles more than r²SCAN's do, so it probably exaggerates differences between layers. The slab's free faces can set its gap. The melt's height is fixed by an assumed volume for each oxide, which the added thickness mostly repeats.", "note": "This is one small glass. Its step scatters from glass to glass by 0.6 to 1.2 V, depending on the layer, so only the mean of many is a prediction. A state's shares are as the DFT code divides it among the atoms, and another division would give other shares.", "zero_of_the_shifts": "The blank only adds HfO₂ to HfO₂, which should shift nothing, yet its vacuum step lies 0.26 ± 0.05 V from that of the stack with no layer, for an unknown cause. So the zero of these shifts is unsure by about that much, and those from the blank were mostly more negative than the measured ones.", "threshold_shift_of_all_cells_V": {"mean": -0.454, "standard_error": 0.081, "cells": 127, "mean_from_the_stack_with_no_layer": -0.193}, "r2SCAN": {"vacuum_step_hafnia_less_silica_eV": -1.528, "slab_gap_eV": 4.272, "highest_filled_state_shares": {"Si": 0.0, "O": 0.94, "Hf": 0.04, "Ga": 0.01, "Ca": 0.0}, "lowest_empty_state_shares": {"Si": 0.0, "O": 0.4, "Hf": 0.6, "Ga": 0.0, "Ca": 0.0}, "threshold_shift_V": -0.493, "largest_force_left_eV_per_angstrom": 0.059, "dopants": {"Ca": {"effective_coordination_number": 4.76, "oxygen_bond_angstrom": 2.343, "share_of_its_oxygens_on_Si": 0.44, "share_of_its_oxygens_on_Hf": 0.75}, "Ga": {"effective_coordination_number": 4.58, "oxygen_bond_angstrom": 1.9, "share_of_its_oxygens_on_Si": 0.06, "share_of_its_oxygens_on_Hf": 0.94}}, "Si_O_Si_bridges": 42, "oxygens_on_one_Si": 12, "O_O_bonds": 0}, "structure_from_the_learned_potentials": {"cell_angstrom": [10.5, 10.5, 29.0], "elements": "Si O O Si O O Si O O O O O O O O O O O Si Si O Si O O O O Si Si O O Si O O Si Si O Si O Si Si O O O O Si Si O O O O O O O Si Si O O O Si Si Si O O Si O O O Si O O O Si O Hf Hf O Hf O O O Hf O O Hf O O O O O O Hf Hf Hf O O O O Hf O Hf Hf O O Hf Hf O O Hf O Hf Hf O Hf O Hf O Hf O O O O O Hf O O Hf O O O Hf O O O O O O O O O O O Hf O Hf Ga O O O O Ca O O Ga O Ga O Ca Ga O O Ca Ca", "tags": "110110010111001001101111011001000100010100000111100100100011011010001010111222122112212221121211222211121221122221121111221122121121211221221112111111111111111111", "positions_angstrom": [[5.286, 9.668, 11.194], [3.487, 6.685, 10.076], [6.627, 9.704, 5.643], [6.442, 0.345, 13.673], [6.611, 9.714, 10.264], [6.718, 4.893, 7.837], [4.509, 2.993, 8.55], [5.879, 2.946, 9.424], [7.6, 8.615, 7.934], [10.24, 0.287, 12.777], [4.952, 8.195, 11.771], [5.409, 0.226, 12.381], [5.556, 5.339, 5.499], [1.045, 4.351, 6.16], [4.048, 9.94, 10.17], [8.348, 3.036, 8.5], [1.243, 9.675, 5.774], [7.634, 4.726, 10.36], [0.259, 4.574, 11.775], [0.204, 8.68, 6.55], [5.526, 5.684, 11.458], [1.956, 0.292, 14.788], [2.308, 0.043, 13.121], [6.897, 7.185, 9.734], [4.457, 6.346, 7.619], [5.636, 10.411, 15.025], [4.305, 6.741, 11.483], [7.862, 9.688, 6.719], [9.864, 2.401, 6.463], [10.247, 3.372, 10.771], [4.021, 10.445, 8.659], [7.293, 3.114, 6.051], [2.915, 6.08, 5.526], [0.488, 2.245, 9.862], [3.371, 5.82, 8.682], [4.822, 3.277, 6.97], [7.117, 3.914, 9.08], [10.266, 0.837, 9.341], [1.555, 5.878, 6.416], [6.991, 6.099, 10.9], [3.652, 4.265, 9.099], [3.831, 10.454, 5.539], [1.917, 5.953, 7.997], [3.85, 1.557, 8.749], [6.113, 4.17, 6.498], [1.153, 0.33, 11.981], [1.318, 3.951, 12.853], [7.9, 6.873, 11.956], [6.825, 1.904, 13.908], [1.891, 1.73, 6.392], [5.171, 9.845, 7.678], [1.516, 1.584, 10.989], [8.015, 0.734, 7.208], [0.844, 2.901, 6.896], [8.725, 6.332, 13.214], [9.223, 9.119, 6.041], [2.683, 10.059, 7.824], [0.941, 3.118, 8.51], [10.431, 9.702, 9.559], [7.569, 8.641, 9.535], [2.395, 0.167, 6.337], [0.714, 5.942, 11.147], [9.456, 4.914, 12.773], [8.362, 2.306, 7.029], [0.996, 9.538, 10.852], [4.749, 7.971, 5.62], [0.517, 7.113, 6.158], [4.431, 6.442, 6.005], [9.066, 8.985, 10.072], [0.293, 8.938, 8.157], [7.662, 9.835, 13.395], [5.069, 9.499, 6.078], [10.364, 8.929, 17.805], [6.243, 2.155, 19.388], [9.059, 0.02, 17.826], [3.632, 9.081, 21.681], [4.749, 7.333, 21.97], [6.114, 0.33, 23.442], [2.241, 7.438, 19.455], [3.63, 5.586, 21.682], [4.747, 0.332, 21.968], [3.594, 4.272, 15.128], [7.361, 0.66, 18.795], [7.413, 9.075, 23.071], [3.632, 2.084, 21.68], [10.1, 7.314, 19.878], [8.882, 5.579, 21.682], [6.158, 2.076, 21.484], [8.557, 0.326, 23.493], [4.923, 9.415, 17.584], [3.56, 6.392, 14.791], [2.164, 9.08, 23.075], [1.205, 5.737, 19.341], [3.308, 3.834, 23.494], [7.685, 5.728, 14.274], [4.824, 3.836, 19.851], [8.557, 3.824, 23.492], [4.747, 3.834, 21.968], [8.562, 7.328, 23.499], [7.409, 2.075, 23.068], [3.672, 0.626, 17.885], [7.721, 6.063, 18.181], [2.492, 5.008, 18.111], [2.162, 2.082, 23.07], [7.012, 5.906, 16.2], [0.866, 3.832, 23.444], [8.884, 9.075, 21.681], [1.028, 8.945, 19.433], [5.445, 7.061, 15.556], [10.001, 7.327, 21.973], [9.997, 3.827, 21.969], [0.913, 9.071, 21.491], [7.412, 5.576, 23.071], [3.11, 0.336, 15.979], [6.104, 9.177, 19.237], [3.313, 7.334, 23.501], [0.884, 1.931, 19.297], [8.861, 7.058, 16.169], [2.146, 0.056, 19.008], [4.913, 0.386, 19.784], [6.16, 9.074, 21.487], [6.12, 7.328, 23.444], [1.628, 3.795, 14.753], [10.457, 5.947, 17.772], [6.116, 3.83, 23.442], [2.161, 5.582, 23.074], [10.066, 1.816, 17.819], [0.908, 2.076, 21.486], [7.423, 3.714, 19.374], [9.441, 9.596, 14.262], [6.16, 5.577, 21.486], [3.268, 8.297, 15.07], [0.91, 5.576, 21.488], [7.322, 3.946, 16.136], [5.042, 2.225, 17.685], [3.308, 0.333, 23.492], [8.881, 2.075, 21.678], [3.363, 6.463, 12.776], [0.87, 7.327, 23.449], [0.866, 0.332, 23.443], [10.203, 0.248, 19.866], [6.213, 5.446, 19.333], [5.433, 7.344, 19.759], [9.998, 0.326, 21.969], [9.141, 7.392, 18.13], [8.745, 10.472, 15.905], [5.307, 5.101, 17.585], [0.126, 3.81, 19.74], [10.289, 4.217, 15.591], [5.449, 2.709, 15.493], [1.558, 6.075, 15.015], [7.859, 8.754, 18.448], [3.877, 3.88, 18.158], [0.801, 9.721, 15.06], [10.444, 6.081, 15.912], [1.476, 1.852, 14.843], [1.281, 7.585, 12.364], [4.816, 8.961, 15.74], [9.748, 7.542, 13.619], [2.616, 2.395, 18.326], [9.117, 3.909, 17.832], [8.51, 3.366, 14.296]]}, "structure_after_r2SCAN": {"cell_angstrom": [10.5, 10.5, 29.0], "elements": "Si O O Si O O Si O O O O O O O O O O O Si Si O Si O O O O Si Si O O Si O O Si Si O Si O Si Si O O O O Si Si O O O O O O O Si Si O O O Si Si Si O O Si O O O Si O O O Si O Hf Hf O Hf O O O Hf O O Hf O O O O O O Hf Hf Hf O O O O Hf O Hf Hf O O Hf Hf O O Hf O Hf Hf O Hf O Hf O Hf O O O O O Hf O O Hf O O O Hf O O O O O O O O O O O Hf O Hf Ga O O O O Ca O O Ga O Ga O Ca Ga O O Ca Ca", "tags": "110110010111001001101111011001000100010100000111100100100011011010001010111222122112212221121211222211121221122221121111221122121121211221221112111111111111111111", "positions_angstrom": [[5.235, 9.61, 11.169], [3.494, 6.683, 10.064], [6.627, 9.704, 5.643], [6.429, 0.209, 13.585], [6.566, 9.682, 10.251], [6.718, 4.893, 7.837], [4.509, 2.993, 8.55], [5.878, 2.953, 9.426], [7.6, 8.615, 7.934], [10.216, 0.292, 12.7], [4.928, 8.142, 11.772], [5.339, 0.174, 12.346], [5.556, 5.339, 5.499], [1.045, 4.351, 6.16], [4.004, 9.893, 10.151], [8.348, 3.036, 8.5], [1.243, 9.675, 5.774], [7.662, 4.724, 10.346], [0.278, 4.539, 11.717], [0.204, 8.68, 6.55], [5.545, 5.643, 11.427], [1.926, 0.155, 14.666], [2.293, -0.066, 13.016], [6.863, 7.168, 9.696], [4.457, 6.346, 7.619], [5.65, 10.232, 14.937], [4.309, 6.68, 11.468], [7.862, 9.688, 6.719], [9.864, 2.401, 6.463], [10.229, 3.345, 10.729], [4.021, 10.445, 8.659], [7.293, 3.114, 6.051], [2.915, 6.08, 5.526], [0.479, 2.22, 9.833], [3.371, 5.82, 8.682], [4.822, 3.277, 6.97], [7.117, 3.914, 9.08], [10.236, 0.823, 9.316], [1.555, 5.878, 6.416], [6.994, 6.091, 10.861], [3.652, 4.265, 9.099], [3.831, 10.454, 5.539], [1.917, 5.953, 7.997], [3.85, 1.557, 8.749], [6.113, 4.17, 6.498], [1.132, 0.291, 11.907], [1.312, 3.841, 12.771], [7.922, 6.876, 11.889], [6.824, 1.756, 13.824], [1.891, 1.73, 6.392], [5.171, 9.845, 7.678], [1.521, 1.548, 10.933], [8.015, 0.734, 7.208], [0.844, 2.901, 6.896], [8.709, 6.269, 13.138], [9.223, 9.119, 6.041], [2.683, 10.059, 7.824], [0.941, 3.118, 8.51], [10.396, 9.69, 9.544], [7.541, 8.628, 9.529], [2.395, 0.167, 6.337], [0.769, 5.916, 11.141], [9.467, 4.877, 12.693], [8.362, 2.306, 7.029], [0.97, 9.501, 10.81], [4.749, 7.971, 5.62], [0.517, 7.113, 6.158], [4.431, 6.442, 6.005], [9.035, 8.978, 10.063], [0.293, 8.938, 8.157], [7.63, 9.703, 13.224], [5.069, 9.499, 6.078], [10.256, 8.689, 17.637], [6.152, 1.92, 19.227], [8.956, -0.215, 17.695], [3.518, 8.833, 21.507], [4.636, 7.084, 21.796], [6.001, 0.081, 23.269], [2.132, 7.195, 19.291], [3.517, 5.338, 21.508], [4.633, 0.083, 21.794], [3.547, 4.1, 15.027], [7.255, 0.418, 18.642], [7.299, 8.827, 22.897], [3.518, 1.835, 21.506], [9.992, 7.086, 19.716], [8.769, 5.33, 21.508], [6.045, 1.827, 21.31], [8.443, 0.077, 23.319], [4.824, 9.185, 17.431], [3.515, 6.222, 14.738], [2.051, 8.831, 22.901], [1.114, 5.486, 19.177], [3.194, 3.585, 23.32], [7.612, 5.61, 14.112], [4.721, 3.593, 19.681], [8.443, 3.576, 23.318], [4.633, 3.586, 21.794], [8.448, 7.079, 23.325], [7.296, 1.826, 22.895], [3.591, 0.398, 17.755], [7.626, 5.831, 18.039], [2.4, 4.761, 17.949], [2.048, 1.833, 22.896], [6.946, 5.719, 16.047], [0.752, 3.584, 23.27], [8.77, 8.827, 21.507], [0.932, 8.704, 19.262], [5.378, 6.891, 15.45], [9.887, 7.079, 21.799], [9.883, 3.578, 21.795], [0.799, 8.822, 21.317], [7.298, 5.328, 22.897], [3.103, 0.162, 15.818], [5.996, 8.933, 19.074], [3.2, 7.086, 23.327], [0.78, 1.689, 19.124], [8.774, 6.828, 16.042], [2.034, -0.181, 18.822], [4.799, 0.15, 19.616], [6.047, 8.825, 21.313], [6.006, 7.079, 23.27], [1.58, 3.649, 14.665], [10.369, 5.718, 17.632], [6.002, 3.582, 23.268], [2.048, 5.334, 22.9], [9.965, 1.584, 17.658], [0.795, 1.827, 21.312], [7.322, 3.471, 19.198], [9.404, 9.517, 14.123], [6.046, 5.329, 21.312], [3.195, 8.14, 14.915], [0.796, 5.327, 21.314], [7.254, 3.771, 15.953], [4.953, 2.002, 17.521], [3.194, 0.085, 23.319], [8.768, 1.826, 21.504], [3.363, 6.332, 12.733], [0.757, 7.078, 23.275], [0.752, 0.083, 23.27], [10.088, 0.001, 19.688], [6.105, 5.21, 19.159], [5.328, 7.102, 19.586], [9.884, 0.078, 21.795], [9.042, 7.16, 17.99], [8.662, 10.291, 15.768], [5.206, 4.871, 17.414], [0.031, 3.567, 19.567], [10.218, 4.045, 15.438], [5.376, 2.53, 15.342], [1.51, 5.919, 14.934], [7.744, 8.512, 18.286], [3.785, 3.637, 17.98], [0.766, 9.581, 14.915], [10.377, 5.902, 15.781], [1.447, 1.711, 14.755], [1.333, 7.553, 12.398], [4.746, 8.803, 15.58], [9.738, 7.458, 13.587], [2.524, 2.158, 18.184], [9.023, 3.676, 17.651], [8.439, 3.268, 14.094]]}, "run_times": ["melt and quench of 2 cells with the learned potential PET-MAD, 64 runs (162 atoms): 1,924 to 5,153 s each on 4 vCPUs (AMD EPYC, Intel Xeon).", "r²SCAN relaxation, 127 runs (162 atoms): 104 to 951 s each on 16 vCPUs (AMD EPYC, Intel Xeon).", "HSE06 single point, 4 runs (162 atoms): 453 to 1,264 s each on 16 vCPUs (AMD EPYC, Intel Xeon)."]}